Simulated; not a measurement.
{"formula": "CaHf(BO3)2", "space_group": "R-3", "property": "lattice thermal conductivity", "of": {"temperature_K": 600}, "method": {"name": "the phonons' Boltzmann equation with three-phonon, four-phonon and isotope scattering, and wave-like tunnelling between branches, on forces from r²SCAN", "program": "The DFT code, phono3py 4.13 and FourPhonon 1.3, with our own scripts for the force constants", "known_error": "In our test of r²SCAN near 300 K on 44 crystals that are bonded in three dimensions, it lay typically 13% above single crystals' measured values and 50% above polycrystals', and one in ten was off by a factor of 2."}, "notes": ["The crystal is taken as perfectly ordered, and any mixing of its elements on one kind of site, as in a solid solution, would usually lower the conductivity, and greatly if their masses differ widely.", "The conductivity is a mean over directions, for the perfect lattice as it is at 0 K, whether or not that survives to this temperature.", "The force constants were fitted to the forces in 142 randomly displaced supercells, with Born charges found by perturbation theory with r²SCAN.", "The strongest bonds set the cubic forces' share, which says little of a loosely held atom.", "The carriers' medians are weighted by the heat that each mode carries, and that of the free path needn't be the product of the other two. These medians follow whichever modes still carry the heat, so more scattering can raise them.", "Branches are counted from the lowest at each wavevector.", "The phonons' mesh has 1,089 wavevectors, and a listed mode's share of the heat is that of all its equivalent wavevectors together. The modes nearest Γ also stand for the longer waves that the mesh misses, so their shares, and those of the lowest frequencies, depend on the mesh.", "Tunnelling between branches is in the conductivity, and is left out of the shares of the heat and of the medians.", "The grains' walls are taken to scatter every phonon. The values by axis within one grain have the bulk crystal's tunnelling.", "Wavevectors q are in the reciprocal axes of the conventional cell.", "The values leave out spin–orbit coupling.", "The remaining notes are on the crystal's structure and ground state.", "The gap in r²SCAN is typically 20 to 30% too narrow, by our tests."], "structure": {"cell": {"a": 4.924, "c": 16.055}, "sites": [["Ca", "3a", 0, 0, 0], ["Hf", "3b", 0, 0, 0.5], ["B", "6c", 0, 0, 0.243], ["O", "18f", 0.0381, 0.4064, 0.9102]], "relaxed_in": "r²SCAN", "starting_structure": "a calculated one, made by putting other elements into a structure from the Materials Project or the Crystallography Open Database and relaxing it with the learned potential PET-OMat"}, "values": {"conductivity_W_per_m_K": 3.4, "conductivity_by_axis_W_per_m_K": {"a": 4.0, "b": 4.0, "c": 2.4}, "isotopically_pure_conductivity_W_per_m_K": 3.5, "conductivity_in_100_nm_grains_W_per_m_K": 2.7, "conductivity_by_axis_within_one_100_nm_grain_W_per_m_K": {"a": 3.2, "b": 3.2, "c": 1.7}, "frequency_below_which_heat_is_carried_in_100_nm_grains_cm-1": {"50%": 78, "90%": 252}, "percent_of_heat_by_the_lowest_three_branches_in_100_nm_grains": 76, "lattice_thermal_diffusivity_mm2_per_s": 1.1, "isochoric_heat_capacity_MJ_per_m3_K": 3.13, "heat_carriers": {"median_free_path_nm": 16, "median_speed_km_per_s": 3.0, "median_lifetime_ps": 5.2, "percent_of_heat_capacity_that_carries_half_the_heat": 0.76}, "frequency_below_which_heat_is_carried_cm-1": {"50%": 63, "90%": 226}, "percent_of_heat_by_frequency_cm-1": {"0 to 50": 29, "50 to 100": 45, "100 to 150": 8, "150 to 200": 5, "200 to 250": 5, "250 to 300": 1, "300 to 350": 1, "350 to 400": 2, "over 400": 4}, "percent_of_heat_by_branch": {"1": 27, "2": 30, "3": 25, "4": 1, "5": 1, "6": 1, "7 to 30": 14}, "modes_that_carry_the_most_heat": [{"branch": 3, "at": "q = (1/11, 0, 0)", "equivalent_wavevectors": 6, "frequency_cm-1": 52, "speed_km_per_s": 6.9, "lifetime_ps": 11, "percent_of_heat": 6.1}, {"branch": 2, "at": "q = (1/11, 0, 0)", "equivalent_wavevectors": 6, "frequency_cm-1": 30, "speed_km_per_s": 4.2, "lifetime_ps": 28, "percent_of_heat": 6.0}, {"branch": 1, "at": "q = (0, 1/11, 1/3)", "equivalent_wavevectors": 6, "frequency_cm-1": 34, "speed_km_per_s": 3.3, "lifetime_ps": 32, "percent_of_heat": 3.8}, {"branch": 3, "at": "q = (0, 0, 1/3)", "equivalent_wavevectors": 2, "frequency_cm-1": 36, "speed_km_per_s": 5.1, "lifetime_ps": 34, "percent_of_heat": 3.8}, {"branch": 2, "at": "q = (1/11, 0, 1/3)", "equivalent_wavevectors": 6, "frequency_cm-1": 32, "speed_km_per_s": 3.1, "lifetime_ps": 32, "percent_of_heat": 3.2}, {"branch": 1, "at": "q = (1/11, 0, 1/3)", "equivalent_wavevectors": 6, "frequency_cm-1": 30, "speed_km_per_s": 3.1, "lifetime_ps": 24, "percent_of_heat": 2.5}, {"branch": 3, "at": "q = (0, 1/11, 1/3)", "equivalent_wavevectors": 6, "frequency_cm-1": 57, "speed_km_per_s": 5.7, "lifetime_ps": 6.0, "percent_of_heat": 2.0}, {"branch": 1, "at": "q = (1/11, 0, 0)", "equivalent_wavevectors": 6, "frequency_cm-1": 22, "speed_km_per_s": 3.1, "lifetime_ps": 17, "percent_of_heat": 1.9}], "heat_capacity_weighted_anharmonic_linewidth_percent_of_frequency": 3.4, "cubic_forces_at_classical_thermal_displacements_percent_of_harmonic": 19, "four_phonon_percent_of_heat_carrying_phonons_scattering": 9, "tunnelling_percent_of_conductivity": 12}, "ground_state": {"method": "r²SCAN", "program": "dft", "energy_above_hull_meV_per_atom": 0, "magnetic_order": "none"}, "notes_on_the_results": {"notes": ["The conductivity would be 10% higher without four-phonon scattering, and unchanged in the relaxation-time approximation.", "Our own correction for the longest sound waves, which phono3py's mesh samples poorly, gives 12% of the conductivity.", "Tunnelling isn't calculated again for the mean values without four-phonon scattering, with one isotope of each element and in grains, but is held at 0.40 W/(m K).", "By the fitted force constants, the lowest optical mode at Γ is 154 cm⁻¹, with 41% of its kinetic energy on O, 38% on Ca and 19% on Hf; and the lowest mode of the waves that double the cell, at q = (0, 1/2, 1), is 64 cm⁻¹, with 57% of its kinetic energy on Hf, 20% on Ca and 20% on O.", "A separate calculation of its harmonic spectrum, by frozen waves, found no imaginary mode at its own wavevectors."]}, "run_times": {"this_property": ["Drawing of randomly displaced supercells: 1 s on 4 vCPUs (Intel Xeon).", "r²SCAN single point, 142 runs: from 9 s (30 atoms, 2×2×2 k-mesh) to 30 s (50 atoms, 2×2×2 k-mesh) on 4 vCPUs, summing to 44 min.", "r²SCAN single point, 4 runs (50 atoms, 12 k-points): 11 to 13 s each on 16 vCPUs, summing to 47 s.", "r²SCAN DFPT permittivity and Born charges with their ground state (10 atoms, 98 k-points, further k-points of its own for the field's response): 5 s on 16 vCPUs (AMD EPYC).", "phono3py and FourPhonon, phonon Boltzmann transport with three-phonon scattering and randomly sampled four-phonon processes, after a fit of force constants to given forces (10 atoms, 1,089 three-phonon q-points): 4.3 min on 16 vCPUs (Intel Xeon).", "Together these used 4.3 vCPU-hours."]}}